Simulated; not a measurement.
{"formula": "Zn2VO3(PO4)", "space_group": "Cm", "property": "lattice thermal conductivity", "of": {"temperature_K": 600}, "method": {"name": "the phonons' Boltzmann equation with three-phonon, four-phonon and isotope scattering, and wave-like tunnelling between branches, on forces from r²SCAN", "program": "The DFT code, phono3py 4.13 and FourPhonon 1.3, with our own scripts for the force constants", "known_error": "In our tests near 300 K, some in PBEsol, crystals that were too anharmonic for this method or had imaginary modes came out at 0.3 to 4 times the measured value."}, "notes": ["The crystal is taken as perfectly ordered, and any mixing of its elements on one kind of site, as in a solid solution, would usually lower the conductivity, and greatly if their masses differ widely.", "An element's sites are numbered in the order in which the structure lists them.", "Wavevectors q are in the reciprocal axes of the conventional cell.", "The remaining notes are on the crystal's structure and ground state.", "In our tests on thirteen oxides of pentavalent V, the gap in r²SCAN was from 13% narrower than the measured one to 30% wider, and more often wider."], "caution": "Some of these results are doubtful; see the notes after them.", "structure": {"cell": {"a": 6.43, "b": 8.359, "c": 4.78, "beta": 104.33}, "sites": [["Zn", "4b", 0, 0.1913, 0], ["V", "2a", 0.2612, 0, 0.596], ["P", "2a", 0.7231, 0, 0.4063], ["O", "2a", 0.1135, 0, 0.2444], ["O", "2a", 0.5249, 0, 0.5378], ["O", "2a", 0.9164, 0, 0.6752], ["O", "4b", 0.221, 0.3487, 0.2261], ["O", "4b", 0.2645, 0.1706, 0.7902]], "relaxed_in": "r²SCAN", "starting_structure": "a calculated one from the Open Quantum Materials Database"}, "values": {"conductivity_W_per_m_K": null}, "ground_state": {"method": "r²SCAN", "program": "dft", "energy_above_hull_meV_per_atom": 6, "magnetic_order": "none"}, "notes_on_the_results": {"notes": ["The conductivity isn't settled, since at 600 K the calculated widths of its phonons are on average 21.5% of their frequencies, counting none as over 100%, and we trust this perturbation theory only up to 8%. Without four-phonon scattering, whose calculated rates are unsure once they are so high, the mean width would be 12.4%. The fitted force constants give no imaginary phonon.", "The solution itself came to 1.16 W/(m K), as a mean over directions. That and the figures below may be far off, and count as no values. In our tests, crystals that were too anharmonic mostly came out at 0.4 to 0.9 times their measured conductivities, but CuI at 4 times. The force constants were fitted to the forces in 142 randomly displaced supercells, with Born charges found by perturbation theory with r²SCAN.", "By direction, the solution came to 1.38 W/(m K) along a, 1.05 along b and 1.07 along c.", "The heat capacity is 3.26 MJ/(m³ K). In displacements as large as classical thermal motion's, the cubic forces are 20% of the harmonic ones. The strongest bonds set that figure, which says little of a loosely held atom. Over all the modes, most of which carry little heat, the phonons' widths are on average 21.5% of their frequencies, and would be 12.4% without four-phonon scattering. Four-phonon collisions make 36% of the scattering of those that carry the heat.", "Half of the heat is carried by phonons below 134 cm⁻¹, and nine tenths below 805, in a spectrum that reaches 1129 and whose widest gap runs from 652 to 797. Half is carried by free paths of over 0.32 nm, in modes that hold 5.1% of the heat capacity. Half is carried by phonons that are faster than 2.1 km/s, and half by those that live longer than 0.18 ps. These medians follow whichever modes still carry the heat, so more scattering can raise them.", "By frequency, in steps of 100 cm⁻¹ from zero, the shares of the heat are 43, 18, 13, 8, 6, 1, 0, 0, 5 and 2%, with 3% above 1000. By branch, counted from the lowest at each wavevector, the first 6 carry 8, 24, 9, 5, 2 and 3%, and the other 27 together 49%.", "These are the 8 modes with the largest shares of the heat on this mesh of 770 wavevectors, each with its number of equivalent wavevectors, its frequency, speed and lifetime, and their joint share: branch 2 at q = (0, 1/5, 0), ×2, 31 cm⁻¹, 3.8 km/s, 3.0 ps, 2.7%; branch 2 at q = (1/7, 1/5, 0), ×4, 38 cm⁻¹, 3.3 km/s, 2.1 ps, 2.3%; branch 3 at q = (1/7, 0, 0), ×2, 52 cm⁻¹, 6.7 km/s, 0.79 ps, 2.1%; branch 2 at q = (0, 1/5, 1/11), ×4, 31 cm⁻¹, 2.9 km/s, 1.8 ps, 1.5%; branch 2 at q = (0, 1/5, 2/11), ×4, 47 cm⁻¹, 3.2 km/s, 1.8 ps, 1.4%; branch 2 at q = (1/7, 1/5, 1/11), ×4, 44 cm⁻¹, 3.1 km/s, 1.7 ps, 1.3%; branch 2 at q = (0, 0, 1/11), ×2, 21 cm⁻¹, 3.4 km/s, 2.3 ps, 1.2%; branch 3 at q = (0, 1/5, 0), ×2, 52 cm⁻¹, 6.1 km/s, 0.51 ps, 1.2%. The modes nearest Γ also stand for the longer waves that the mesh misses, so their shares, and those of the lowest frequencies, depend on the mesh. The four-phonon rates are sampled at random, so the lifetime and share of a mode that is scattered mostly that way can be far off.", "It would be 26% higher without four-phonon scattering, the same with one isotope of each element, and the same by relaxation times, which treat every collision as resisting the flow. Tunnelling between modes gives 76% of it, or 0.88 W/(m K), which is left out of the shares of the heat above. Our own correction for the longest sound waves, which phono3py's mesh samples poorly, gives 2% of the conductivity. In grains of 100 nm, whose walls scatter every phonon, it is 1.15 W/(m K), or 99% as much. That includes 0.88 W/(m K) of tunnelling, which was calculated again with the walls' scattering added to the modes' widths. Of the heat in those grains, tunnelling aside, half is carried below 138 cm⁻¹ and nine tenths below 808, and the lowest three branches carry 40%. With tunnelling, the conductivity within such a grain is 1.38 W/(m K) along a, 1.05 along b and 1.07 along c. Tunnelling isn't calculated again for the mean values without four-phonon scattering and with one isotope of each element, but is held at 0.88 W/(m K).", "By the fitted force constants, the lowest optical mode at Γ is 78 cm⁻¹, with 49% of its kinetic energy on O (26% on O2 and 15% on O4) and 48% on Zn; and the lowest mode of the waves that double the cell, at q = (1/2, 1/2, 1/2), is 39 cm⁻¹, with 54% of its kinetic energy on O (24% on O2 and 15% on O4), 25% on Zn and 13% on V. Under 40 cm⁻¹ the fit can be off by tens of cm⁻¹, and can hide a weak instability. A mode can be low because its atoms are heavy, so these shares needn't show which atom is held most loosely.", "At 600 K its phonons are strongly damped. Heat then also shifts their frequencies, which is left out, and can change the value by a third or more.", "A separate calculation of its harmonic spectrum, by frozen waves, found no imaginary mode at its own wavevectors."]}, "run_times": {"this_property": ["Drawing of randomly displaced supercells: 2 s on 4 vCPUs (AMD EPYC).", "r²SCAN single point, 42 runs: from 6 s (55 atoms, 2×2×2 k-mesh) to 14 s (55 atoms, 12 k-points) on 16 vCPUs, summing to 6.7 min.", "r²SCAN single point, 104 runs: from 10 s (33 atoms, 2×2×2 k-mesh) to 27 s (44 atoms, 12 k-points) on 4 vCPUs (AMD EPYC), summing to 30 min.", "r²SCAN DFPT permittivity and Born charges with their ground state (11 atoms, 147 k-points, further k-points of its own for the field's response): 9 s on 16 vCPUs (AMD EPYC).", "phono3py and FourPhonon, phonon Boltzmann transport with three-phonon scattering and randomly sampled four-phonon processes, after a fit of force constants to given forces (11 atoms, 770 three-phonon q-points): 7.0 min on 16 vCPUs (AMD EPYC).", "Together these used 5.7 vCPU-hours."]}}